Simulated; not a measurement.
{"formula": "GaN", "space_group": "P6_3mc", "property": "point defect", "of": {"defect": "C on Ga's site"}, "method": {"name": "r²SCAN supercell at one k-point, searched from several starting structures in PBEsol, corrected for its size, and set against HSE06's band edges, with the energies of the states that are stable or nearly so from a larger supercell of 140 atoms", "program": "VASP 6.6.1, with our DFT code for the band edges and the permittivity, and pydefect 0.10.1 for the correction", "known_error": "This sort of defect wasn't checked systematically, but donors' levels deeper than 0.1 eV were 0.4 eV from measured ones on average, and anion vacancies' 0.6 eV; formation energies were 0.5 eV off for Schottky and Frenkel pairs, nearly all in halides, and a like calculation of neutral oxygen vacancies was 0.8 eV off; those tests had no larger supercell."}, "notes": ["Charges from +1 to −1 were calculated, in a supercell of 72 atoms whose images lie 9.5 Å apart. There, at one mean-value k-point, away from Γ, VASP relaxed ten defect structures with PBEsol, and then, with r²SCAN, the best at each charge that the defect held. A relaxation stops, often at its first step in the second functional, once it is predicted to gain under 4 meV more in the first or 8 meV in the second, and that gain is counted. One that runs out of steps may have up to 50 meV left. The size correction (after Kumagai and Oba) uses a static permittivity of 9.6 to 10.6 by axis.", "N₂ is taken as no richer than at 1000 K and 1 bar, and all else is at 0 K.", "A DX centre isn't ruled out, since the search has missed that deep state of charge −1 in other such donors. Only the nearest neighbours are listed, so longer bonds may be left out. HSE06 often makes so wide a gap too narrow, by a few tenths of an eV or, in the widest, by over 2 eV, so levels may lie further from one edge or both than is given, and one just inside the true gap may be missed. The edges' error also passes into the formation energies of charged states, and of those with a shallow or localised carrier.", "The remaining notes are on the crystal's structure and ground state.", "The gap in r²SCAN is typically 20 to 30% too narrow, by our tests."], "structure": {"cell": {"a": 3.183, "c": 5.183}, "sites": [["Ga", "2b", "1/3", "2/3", 0], ["N", "2b", "1/3", "2/3", 0.3768]], "relaxed_in": "r²SCAN", "starting_structure": "a calculated one from the Materials Project"}, "values": {"host_band_gap_eV": 3.2, "stable_charges": [1, 0], "further_charges_may_be_stable": true, "transition_levels": [{"charges": "+1/0", "above_valence_band_eV": 3.17, "below_conduction_band_eV": 0.03, "kind": "shallow donor"}], "formation_energy_with_fermi_level_at_valence_band_top_eV": {"+1": 2.54, "0": 5.71, "-1": 9.58}, "formation_energy_with_fermi_level_in_mid_gap_eV": 4.14, "growth_for_these_energies": {"favours_the_defect": "most", "chemical_potentials_from_elements_at_0_K_eV": {"C": 0.0, "Ga": -0.28}, "in_equilibrium_with": ["elemental C", "N₂ gas at 1000 K and 1 bar"]}}, "measured": ["Measured on GaN (P63mc): defect level below the conduction band 0.4 eV (for C, donor, tentatively C on Ga site).", "Measured on GaN (P63mc): defect level below the conduction band 0.4 eV (for C, donor, tentatively Ga site)."], "ground_state": {"method": "r²SCAN", "program": "our DFT code", "energy_above_hull_meV_per_atom": 0, "magnetic_order": "none"}, "notes_on_the_results": {"notes": ["Aligned by the mean electrostatic potential, HSE06's valence-band top lies 0.56 eV below r²SCAN's, and its conduction-band bottom 0.30 eV above r²SCAN's, whose gap is 2.34 eV with the supercell's settings. Unless it is said below, a deep level stays put while those edges move, so its depth changes by that edge's shift.", "With r²SCAN, VASP also relaxed the states that are stable or nearly so in a larger supercell, of 140 atoms whose images lie 12.2 Å apart, and corrected them likewise. That changed their energies by −0.27 eV at +1. The results include those changes, while the structures and any other state's energy are the first cell's. Counting from the valence-band top, the first cell alone gave (+1/0) shallow, about 0.027 eV from the conduction-band bottom by a hydrogen-like model. A still larger cell might move the formation energy by up to as much again, either way.", "The level (+1/0) is shallow: no deeper state of its electron was found by a search that began in PBEsol, and a hydrogen-like model with a calculated band mass of 0.19 free-electron masses binds it by roughly 0.027 eV. No negative state was found to be stable in the gap (though the crossing (+1/−1) lies only 0.32 eV inside the conduction band).", "At a charge of +1, it has 4 N at 1.57 Å, where Ga had 4 N at 1.95 Å.", "At a charge of −1 it or the atoms near it can rearrange, but the best such structure that was found misses being stable by 0.67 eV where it comes nearest: it has 3 N at 1.31 to 1.47 Å, where Ga had 4 N at 1.95 Å, and lies 0.6 Å off the site, and one N atom has moved 0.8 Å towards the defect's site."]}, "run_times": {"this_property": ["Our DFT code, r²SCAN single point (4 atoms, 245 k-points): 5 s on 4 vCPUs (AMD EPYC).", "Our DFT code, HSE06 single point (4 atoms, 245 k-points): 9 s on 16 vCPUs (AMD EPYC).", "Our DFT code, r²SCAN single point with band energies (4 atoms, 486 k-points, bands at 4 k-points): 3 s on 4 vCPUs (AMD EPYC).", "Our DFT code, r²SCAN DFPT Γ-point phonons, permittivity and Born charges with their ground state (4 atoms, 486 k-points, 486-point k-mesh for the density and further k-points of its own for the field's response): 17 s on 4 vCPUs (AMD EPYC).", "pydefect, finite-size charge corrections, 13 runs: 2 to 3 s each on 4 vCPUs, summing to 27 s.", "Its runs, timed or not, include those on the perfect crystal, and any on an element, but not those behind its hull of competing phases."]}}